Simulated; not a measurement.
{"formula": "C17H16BrNO3S", "space_group": "P-1", "property": "refractive index and optical absorption", "method": {"name": "r²SCAN+rVV10 by independent particles, moved to HSE06's gap, without excitons, local fields, phonons or spin–orbit coupling", "program": "dft", "known_error": "In our tests on three crystals of molecules or rare-gas atoms the refractive index was 6 to 9% too high, partly because their relaxed cells are denser than the measured ones."}, "notes": ["Local fields, which are strong in a molecule or a molecular ion, would lower the index most along its bonds, and can halve the birefringence, though they hardly changed a carbonate's.", "The onsets rest on HSE06's gap, which is too narrow in such crystals, and leave out excitons, which lower a real edge and so take back much of that error, or reverse it. In our two tests, that gap lay 0.3 and 0.4 eV above the measured edge of absorption.", "Coordinates of k are in the reciprocal axes of the conventional cell.", "The remaining notes are on the crystal's structure and ground state.", "In a crystal of molecules, the gap in r²SCAN+rVV10 was typically 35 to 45% narrower than by G₀W₀ in our tests."], "structure": {"cell": {"a": 8.066, "b": 8.732, "c": 12.279, "alpha": 96.3, "beta": 90.48, "gamma": 116.67}, "sites": [["C", "2i", 0.0281, 0.3161, 0.1535], ["C", "2i", 0.0326, 0.4777, 0.1752], ["C", "2i", 0.0632, 0.961, 0.2761], ["C", "2i", 0.1214, 0.2097, 0.4018], ["C", "2i", 0.1353, 0.2846, 0.0739], ["C", "2i", 0.142, 0.3699, 0.4491], ["C", "2i", 0.1476, 0.6095, 0.1173], ["C", "2i", 0.169, 0.9576, 0.3812], ["C", "2i", 0.2055, 0.1233, 0.451], ["C", "2i", 0.2508, 0.4188, 0.0179], ["C", "2i", 0.248, 0.4425, 0.5486], ["C", "2i", 0.26, 0.5834, 0.0393], ["C", "2i", 0.3091, 0.194, 0.5499], ["C", "2i", 0.3284, 0.3538, 0.5976], ["C", "2i", 0.346, 0.9553, 0.3378], ["C", "2i", 0.3706, 0.0453, 0.2357], ["C", "2i", 0.387, 0.7294, 0.9804], ["H", "2i", 0.0564, 0.502, 0.7653], ["H", "2i", 0.0661, 0.1541, 0.7504], ["H", "2i", 0.0785, 0.4382, 0.4108], ["H", "2i", 0.0872, 0.8452, 0.4226], ["H", "2i", 0.129, 0.1576, 0.0567], ["H", "2i", 0.1471, 0.734, 0.1309], ["H", "2i", 0.2668, 0.5673, 0.5873], ["H", "2i", 0.3326, 0.3943, 0.955], ["H", "2i", 0.3369, 0.8265, 0.9793], ["H", "2i", 0.3247, 0.8227, 0.3163], ["H", "2i", 0.3726, 0.127, 0.5898], ["H", "2i", 0.3997, 0.6838, 0.8961], ["H", "2i", 0.4389, 0.1859, 0.2559], ["H", "2i", 0.4456, 0.0083, 0.1734], ["H", "2i", 0.4649, 0.0238, 0.3972], ["H", "2i", 0.5266, 0.794, 0.0216], ["O", "2i", 0.1838, 0.9874, 0.1901], ["O", "2i", 0.2151, 0.0073, 0.8486], ["O", "2i", 0.2179, 0.7869, 0.7019], ["N", "2i", 0.0212, 0.1081, 0.3049], ["S", "2i", 0.1171, 0.8517, 0.7738], ["Br", "2i", 0.471, 0.4504, 0.7337]], "relaxed_in": "r²SCAN+rVV10", "starting_structure": "a measured one from the Crystallography Open Database"}, "values": {"refractive_index_at_long_wavelengths": 1.77, "electronic_permittivity": 3.15, "refractive_index_at_589_nm": 1.82, "refractive_index_at_589_nm_by_polarisation": {"at 26° from a": 1.73, "at 38° from c": 1.84, "at 43° from b": 1.89}, "birefringence_at_long_wavelengths": 0.142, "birefringence_at_589_nm": 0.159, "abbe_number": 24, "onset_of_direct_absorption_at_1_per_μm_eV": 4.14, "onset_above_band_gap_eV": 0.0, "onset_of_direct_absorption_at_10_per_μm_eV": 4.45, "direct_absorption_at_589_nm_per_μm": 0, "efficiency_of_an_ideal_solar_cell_0.5_μm_thick_by_direct_absorption_percent": 0.0}, "ground_state": {"method": "r²SCAN+rVV10", "program": "dft", "energy_above_hull_meV_per_atom": 241, "magnetic_order": "none"}, "notes_on_the_results": {"notes": ["Every transition is moved up by 0.77 eV, which makes the least direct gap 4.14 eV, as in HSE06. That is also its band gap, to within 0.02 eV.", "The transition across r²SCAN+rVV10's least direct gap, at the zone-boundary point k = (0, 0, 0.5), is weak: its Kane energy 2|p|²/m is 0.28 eV, as a mean over polarisations. The first transition at that point whose mean Kane energy is 1 eV or more lies 0.78 eV higher.", "Some polarisation reaches 1 per μm at 4.14 eV, and at 4.66 eV all of them do, a spread of 0.52 eV. The first polarisation lies nearly perpendicular to the ab plane and the last nearly perpendicular to the bc plane, 78° apart. In between, the strongest absorption falls back to 0.99 per μm, at 4.32 eV.", "Up to 11 eV, the mean ε₂, smoothed by 0.1 eV, has peaks of 4.5 at 5.3 eV and 3.1 at 6.2 eV.", "The remaining notes are on the crystal's structure and ground state.", "Its volume ends 5% smaller than in the measured structure from which it began. The calculation leaves out thermal and zero-point expansion."]}, "run_times": {"this_property": ["HSE06 single point with band energies (78 atoms, 12 k-points, bands at 6 k-points): 39 s on 32 vCPUs (Intel Xeon).", "r²SCAN+rVV10 single point with independent-particle optics (78 atoms, 24 k-points, 307 bands, k·p interpolation between the k-points): 45 s on 16 vCPUs (AMD EPYC).", "r²SCAN+rVV10 single point with independent-particle optics (78 atoms, 24 k-points, 1 k-point for the optics, 109 empty bands): 61 s on 16 vCPUs (Intel Xeon).", "Together these used 49 vCPU-minutes."]}}